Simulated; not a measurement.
{"formula": "La2Cu2O5", "space_group": "Pbam", "property": "relaxed structure and formation energy", "method": {"name": "r²SCAN", "program": "dft", "known_error": "On oxides and halides in our tests, it missed measured formation enthalpies by 0.07 eV per atom and volumes by 1% on average. Its competing phases and elements may have used one too. Put on one zero, their energies agreed within 0.13 meV per atom in nine of ten, but about one magnetic run in fifty ended in another state."}, "notes": ["A learned potential took the relaxation's first steps, and DFT finished it. No distortion of lower symmetry was looked for, except any that an order of spins or orbitals brings, so the crystal may be unstable against one.", "The hull is built from a list of measured and predicted phases of these elements, in the same method. Most of those were relaxed by a learned potential and then loosely by DFT, which in a few left the potential's cell as it was.", "In our tests the cohesive energies of 22 transition metals missed by 0.4 eV per atom on average, and a compound carries its elements' errors in proportion.", "A label such as O1 counts that element's sites, in the structure's order.", "The formation energy is relative to double hcp La, fcc Cu and O₂ molecules.", "Its gap is called direct or indirect in the zone of the magnetic cell, which is twice as large as the crystal's primitive cell and folds its bands.", "r²SCAN can choose the wrong magnetic order, or give one to a crystal that really has none."], "caution": "Some of these results are doubtful; see the notes after them.", "values": {"formation_energy_eV_per_atom": -2.394, "energy_above_hull_meV_per_atom": 13, "cohesive_energy_eV_per_atom": 5.71, "band_gap_eV": 0.87, "gap_is_direct": false, "least_direct_gap_eV": 1.09, "density_g_per_cm3": 7.21, "volume_Å3_per_atom": 12.4, "magnetic_order": "antiferromagnetic", "kind_of_order_is_decided_in_this_method": true, "net_moment_μB_per_formula_unit": 0.0, "dimensions_of_bonding": 3, "is_polar": false, "nearest_neighbours_Å": {"Cu–O": 1.9, "La–O": 2.44}, "neighbours": {"La": "10 O at 2.44 to 2.91 Å", "Cu": "5 O (4 at 1.90 to 1.96 and 1 at 2.26 Å) [CuO₅ square pyramid]", "O1": "2 Cu at 1.96 Å (180° apart) and 4 La at 2.64 Å", "O2": "2 Cu at 1.94 Å (177° apart) and 4 La at 2.59 to 2.87 Å", "O3": "2 Cu at 1.90 and 2.26 Å and 4 La (2 at 2.44 and 2 at 2.91 Å)"}, "shortest_distances_of_other_pairs_Å": {"Cu–Cu": 3.16, "La–Cu": 3.26, "La–La": 3.59}, "lowest_mixture_of_other_formulas": [{"formula": "La2CuO4", "space_group": "I4/mmm", "share_of_atoms": 0.778, "formation_energy_eV_per_atom": -2.874, "structure_is_from": "the Materials Project"}, {"formula": "CuO", "space_group": "C2/c", "share_of_atoms": 0.222, "formation_energy_eV_per_atom": -0.771, "structure_is_from": "the Materials Project"}], "energy_above_that_mixture_meV_per_atom": 13}, "measured": ["Measured at 296 K: a = 5.546 Å, b = 10.472 Å and c = 3.880 Å (Khasanova et al., Acta Crystallographica C, 1996; COD 2005541). The relaxed volume is 0.9% smaller. In the measured cell, the relaxed fractional coordinates put every atom within 0.03 Å of its measured place.", "The measured Néel temperature is 120 K, by NMR and muon spin relaxation (quoted by Luke et al., arXiv:cond-mat/9709123, 1997).", "Measured: volume 12.52 Å³/atom (296 K, diffraction).", "Measured: volume 12.53 Å³/atom (diffraction).", "Measured: volume 12.44 Å³/atom (10 K, diffraction)."], "structure": {"cell": {"a": 5.473, "b": 10.503, "c": 3.883}, "sites": [["La", "4g", 0.193, 0.1382, 0], ["Cu", "4h", 0.2056, 0.3945, 0.5], ["O", "2b", 0, 0, 0.5], ["O", "4g", 0.2139, 0.3964, 0], ["O", "4h", 0.0766, 0.7113, 0.5]], "relaxed_in": "r²SCAN", "before_relaxation": {"source": "a measured one from the Crystallography Open Database", "space_group": "Pbam", "cell": {"a": 5.546, "b": 10.472, "c": 3.88}, "sites": [["La", "4g", 0.1883, 0.139, 0], ["Cu", "4h", 0.2074, 0.3942, 0.5], ["O", "2b", 0, 0, 0.5], ["O", "4g", 0.2166, 0.3978, 0], ["O", "4h", 0.0755, 0.7094, 0.5]]}}, "notes_on_the_results": {"notes": ["Through its 10 O, La shares faces with 5 La and 4 Cu, edges with 1 La and 4 Cu, and corners with 10 La. Through its 5 O, Cu shares faces with 4 La, edges with 4 La, and corners with 5 Cu (Cu–O–Cu 158 to 180°).", "Another structure of this formula, one from the Materials Project in space group P4_2/m, lies 12 meV per atom above the crystal.", "The relaxed crystal is itself among the listed phases, one from the Materials Project, and the Materials Project or the COD lists a sample in its space group.", "Without a U, the gap in r²SCAN of a compound with moments on an open d shell can be several times too narrow."]}, "run_times": {"relaxation_and_ground_state": ["r²SCAN single point, 3 runs (18 atoms): from 15 s (48 k-points, spin-polarised) to 84 s (420 k-points, spin-polarised) on 4 vCPUs, summing to 1.9 min.", "r²SCAN single point, 14 runs (spin-polarised): from 7 s (18 atoms, 150 k-points, light settings) to 30 s (18 atoms, 120 k-points, light settings) on 16 vCPUs, summing to 3.9 min.", "r²SCAN relaxation, 2 runs (spin-polarised): 20 s (18 atoms, 180 k-points, 6 steps) and 32 s (36 atoms, 54 k-points, 5 steps) on 16 vCPUs.", "r²SCAN single point, 3 runs (spin-polarised, light settings): from 24 s (18 atoms, 120 k-points) to 2.7 min (36 atoms, 81 k-points) on 16 vCPUs (AMD EPYC), summing to 3.6 min.", "r²SCAN single point with band energies, 3 runs (36 atoms, 96 k-points, spin-polarised): from 29 s (bands at 10 k-points) to 73 s (bands at 82 k-points) on 16 vCPUs (AMD EPYC), summing to 2.5 min.", "Together these used 3.0 vCPU-hours."]}}